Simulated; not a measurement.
{"step": "Ir(Me-amd)(CO)2* → Ir(Me-amd)(CO)* + CO*", "covered_by": "NH*, 9 in the cell, or 5.6 a nm²", "abbreviations": {"Me-amd": "N,N'-dimethylacetamidinate, C4H9N2"}, "face": "Ir(111)", "about": "Part of a network of reactions for the thermal atomic layer deposition of Ir on itself. The slab was cut from the crystal at rev-vdW-DF2's lattice (a = 3.859 Å), and is 11.1 Å thick, with its lowest 67% of atoms held. In rev-vdW-DF2's tests of this slab with Cl, CO and an adatom, a finer k-mesh than the energies' moved an energy of adsorption by up to 0.02 eV (1.0%), a wider cell (where the site was the same) by 0.05 eV (2.3%), and more held layers by 0.06 eV (2.9%), where the percentages are of those energies' mean size.", "method": "Plane-wave PAW DFT in our DFT code. rev-vdW-DF2 made the structures and vibrations, from starts that learned potentials proposed, and r²SCAN+rVV10, optB88-vdW and RPBE are single points on those structures. optB88-vdW is close kin to rev-vdW-DF2, so their agreement shows little. RPBE has no dispersion, so it binds large fragments too weakly, to the slab and to each other. A star marks what is adsorbed. Energies are electronic, with no zero-point energy unless they say so. PET-MAD ran with D3 dispersion. The slab is Ir150, with its lowest 100 atoms held, in a cell of 1.61 nm² by 30 Å, with a dipole correction. Its k-mesh is 2×2 shifted for structures and 3×3 shifted for energies, which are extrapolated from a Gaussian smearing of 0.2 eV. Each energy had a search for lower electronic states. rev-vdW-DF2's also tested for a magnet, and the other methods have spin only where it found one. In a bond or a structure the slab's atoms are marked (s) and the layer's (l), and z is from the slab's highest atom under the layer alone. Atoms count as bonded within 1.22 times the sum of their covalent radii plus 0.1 Å, and hollows of different stacking aren't told apart. Wavenumbers are with the slab held still, so by the reduced mass the stretch of a bond to one of its atoms is too low, by up to about half where that atom is much the lighter. The layer is held still too, so the stretch of a heavy atom's bond to one of its light atoms can be several times too low. The layer's copies are spectators, and whatever the equation names is added to them. Every structure has that same count, which stay whole on the slab but are arranged anew, and its energy is taken against the layer alone, as its own search arranged it, which needn't be the lowest way. What is added can squeeze the spectators into the rest of a small cell, which can cost more than on a wide face at this coverage. Only a metal atom that is added, bare or in a complex, may bond to spectators, and not if one of its ligands is their like. Any other bond to one counts as another species, and so as another step. Whether such a layer would form, or last at a process's temperature, isn't tested here. Each reactant and product is at its lowest found, in a cell of its own with the whole layer. But Ir(Me-amd)(CO)2* was sought by landing the free molecule, so a lower form may lie behind a barrier. A path may pass through such a form, and the values still count from the given one.", "the_layer_alone_in_rev-vdW-DF2": {"copies_by_their_bonds": {"N to 3 Ir": 9}}, "search": "The learned potential PET-MAD began 18 scans and 40 guesses with the bonds half made, tried tops in 112 further arrangements of the spectators, and refined the lowest. DFT tried 3 of its lowest paths, and a lower one may exist. Moves between sites, of the spectators too, are taken to be faster than the step.", "known_errors": ["Against 15 barriers of small molecules on Ru, Rh, Ir and NiAl, derived from measurements (three are those of functionals that match molecular beams, one of them RPBE), the mean absolute error was 0.41 eV (46% of the mean size) in rev-vdW-DF2, 0.50 (55%) in r²SCAN+rVV10, 0.35 (39%) in optB88-vdW and 0.16 (18%) in RPBE. On average rev-vdW-DF2 put the 7 from the gas 0.56 eV (77%) too low, the 5 splittings on the surface 0.29 eV (31%) too low and the 3 recombinations 0.28 eV (22%) too high. In rev-vdW-DF2, 29 differences between them of over 0.2 eV (0.87 on average) were 58% off, and 86% had the right sign. So rev-vdW-DF2 missed our pass mark (0.2 eV and 25%, with differences under 50% off and 85% right in sign). RPBE met it. Trends between faces are barely tested. No measured case had a halogen, a precursor or a large ligand, or was on Mo or a silicide.", "In all 26 whole reactions that were checked against tabulated enthalpies (of metal halides, carbonyls and RuO₄), all four methods put the way from the gaseous precursor to the film too far uphill, by a mean 1.6 to 1.9 eV a molecule (47% to 57% of the mean size). Their spread doesn't show this error, and how it's shared among the steps is unknown.", "That check is of clean faces. Among spectators only two values were checked, water's binding among O on Ru and CO's barrier to burning among O on Rh (with 0.44 of a layer, against the measured 0.5), and the mean absolute error was 0.18 eV (20% of the mean size) in rev-vdW-DF2, 0.33 (37%) in r²SCAN+rVV10, 0.18 (21%) in optB88-vdW and 0.27 (30%) in RPBE. These are too few for a pass.", "A lower arrangement may exist. A fragment that is no step's reactant has seldom had such a start.", "Of 161 random states and tops on covered faces, a search twice as long from another seed found one lower by over 0.1 eV for 29 (18%), by 1.12 eV at most, and only a higher one for 25. It found one for 1 of the 2 that had none.", "In 14 random cases with no spin in the narrower cells, VASP's r²SCAN+rVV10 gave the saddles' heights over their two ends within 0.008 eV of this program's on average (1.0% of their mean size), and 0.04 eV at worst."], "outcome": "The top is a saddle that was converged on DFT's forces, with a negative curvature along its mode. DFT relaxations from its two sides gave the structures before and after it. Those could stop at 0.05 eV/Å, so either may be a shelf and no true minimum.", "top_above_the_reactants_eV": {"covered": {"rev-vdW-DF2": 0.52, "r²SCAN+rVV10": 0.44, "optB88-vdW": 0.63, "RPBE": 0.52, "range": "0.19 eV, 36% of their mean size (0.19 eV without RPBE)"}, "clean": {"rev-vdW-DF2": 0.07, "r²SCAN+rVV10": -0.04, "optB88-vdW": 0.14, "RPBE": 0.82}}, "top_above_the_free_molecule_eV": {"covered": {"r²SCAN+rVV10": -2.69, "optB88-vdW": -1.81, "RPBE": 1.02, "signs": "differ, but only by RPBE's"}, "clean": {"rev-vdW-DF2": -3.32, "r²SCAN+rVV10": -4.0, "optB88-vdW": -3.21, "RPBE": -0.64}}, "rise_of_the_top_from_the_clean_face_eV": {"r²SCAN+rVV10": 1.31, "optB88-vdW": 1.4, "RPBE": 1.66, "signs": "agree"}, "entrance": "PET-MAD pressed the molecule through the layer onto the slab and lifted it off in several ways, and DFT relaxed only the highest point of the lowest one or two, with the height of its centre held and springs that keep its bonds from stretching far, which can raise it. A point whose layer then moved by over 0.8 Å is passed over, so the easiest way in may be lower. It lay 3.1 Å from the slab, and at -0.62 eV against the free molecule in rev-vdW-DF2. So no clear barrier over the gas was seen, but the potential may hide one further in.", "rates": {"about": "By transition-state theory, at kT/h over the highest in free energy of the top and the two sides, with no tunnelling, diffusion or count of equivalent paths. Where two fragments meet, a constant is per site, and is to be multiplied by both coverages. The adsorbate's atoms vibrate harmonically on a rigid slab, with imaginary modes and those under 50 cm⁻¹ raised to that, which understates the entropy of what is loosely bound. They leave out the layer's own vibrations and the entropy of its arrangements. The products apart have no energy here, so no rise to them is counted.", "°C": [200, 300, 400], "forward": {"rev-vdW-DF2_zero_point_change_to_the_top_eV": -0.04, "rev-vdW-DF2_prefactor_over_the_top_at_300_°C_per_s": "5.1e+12", "log10_rate_constant_per_s": {"rev-vdW-DF2": [7.5, 8.5, 9.1], "r²SCAN+rVV10": [8.3, 9.1, 9.7], "optB88-vdW": [6.3, 7.5, 8.3], "RPBE": [7.5, 8.4, 9.1], "range": [2.0, 1.6, 1.4], "range_without_RPBE": [2.0, 1.6, 1.4]}}, "from_the_gas": {"about": "Of an ideal gas that is trapped at every collision, and then either leaves or takes this step, on 15 sites a nm². It assumes a free way to where the path begins, which may be a ready hole in the layer, so the real chance may be orders of magnitude lower.", "collisions_per_site_and_s_at_10_Pa": [4400.0, 4000.0, 3700.0], "log10_chance_per_collision_if_the_way_in_is_free": {"rev-vdW-DF2": [0.0, 0.0, 0.0], "r²SCAN+rVV10": [0.0, 0.0, 0.0], "optB88-vdW": [0.0, 0.0, 0.0], "RPBE": [-21.1, -19.1, -17.6], "range": [21.1, 19.1, 17.6], "range_without_RPBE": [0.0, 0.0, 0.0]}}}, "in_rev-vdW-DF2": {"apart": {"Ir(Me-amd)(CO)2*": "Ir to 1 Ir; N to 1 Ir (×2); C to 1 Ir"}, "along_the_path": {"before": {"eV_against_the_top_on_the_structures_mesh": -0.35, "parting_Ir1–C19_Å": 2.07, "bonded": "Ir to 3 Ir; N to 1 Ir (×2); C to 1 Ir (×2)"}, "top": {"eV_against_the_top_on_the_structures_mesh": 0.0, "parting_Ir1–C19_Å": 3.29, "bonded": "Ir to 3 Ir; N to 1 Ir (×2); C to 1 Ir (×2)"}, "after": {"eV_against_the_top_on_the_structures_mesh": -0.02, "parting_Ir1–C19_Å": 3.46, "bonded": "Ir to 3 Ir; N to 1 Ir (×2); C to 1 Ir (×2)"}}, "at_the_top": {"bonds_to_the_slab_Å": {"Ir1–Ir(s)": [2.49, 2.74, 2.79], "N6–Ir(s)": [2.12], "C7–Ir(s)": [2.12], "N12–Ir(s)": [2.11], "C19–Ir(s)": [1.82]}, "own_bonds_Å": {"Ir1–N6": 2.04, "C2–N6": 1.46, "N6–C7": 1.5, "C7–C8": 1.51, "Ir1–N12": 2.08, "C7–N12": 1.51, "N12–C13": 1.46, "Ir1–C17": 1.83, "C17–O18": 1.18, "C19–O20": 1.17}, "bader_charge_e": -0.54, "bader_charges_e": {"Ir1": 0.52, "C2": 0.33, "N6": -0.88, "C7": 0.42, "C8": 0.02, "N12": -0.88, "C13": 0.33, "C17": 0.81, "O18": -1.14, "C19": 0.92, "O20": -1.14}, "work_function_eV": {"the_layer_alone": 3.59, "with_it": 3.76}, "wavenumbers_cm-1": "13 42 49 72 102 114 123 139 186 198 208 244 270 284 306 335 344 360 403 420 442 455 464 467 511 531 548 555 640 714 763 1016 1017 1074 1075 1081 1113 1119 1129 1182 1334 1367 1373 1401 1411 1415 1419 1432 1445 1884 1924 2873 2915 2936 2970 2995 3003 3025 3041 3061", "to_the_nearest_spectators_Å": ["H4–H(l) 2.01", "H10–H(l) 2.49", "H5–H(l) 2.57"]}}, "notes": ["Where a top lies below the reactants or the products, the barrier is only the rise to the higher of those.", "In RPBE the reactant lies above the free molecule at this structure, so barriers and rates from that state mean little there."], "doubts": ["Some of these results are doubtful; see the notes after them."], "notes_on_the_results": {"doubts": ["On a rigid slab the saddle has no imaginary mode, so its lowest one is left out of the rates."]}, "run_times": ["a search for a fragment's layers with the learned potential PET-MAD (200 atoms): 5,851 s on 16 vCPUs (AMD EPYC).", "anneals by molecular dynamics, and relaxations with a learned potential, and not DFT (168 atoms): 184 s on one shared H100.", "relaxations with a learned potential, and not DFT (168 atoms): 2 s on one shared H100.", "rev-vdW-DF2 relaxation of a slab in our DFT code, 5 runs (168 atoms): 221 to 295 s each on 16 vCPUs (AMD EPYC).", "a run of our DFT code that needed more memory, 3 runs (168 to 188 atoms): 270 to 396 s each on 16 vCPUs (AMD EPYC).", "rev-vdW-DF2 single point on a slab in our DFT code, with a search for lower electronic states, 3 runs (168 to 188 atoms): 961 to 1,170 s each on 32 vCPUs (AMD EPYC).", "a search for a fragment's poses with the learned potential PET-MAD (170 atoms): 3,272 s on 16 vCPUs (AMD EPYC).", "a search for a step's saddles with the learned potential PET-MAD, 2 runs (170 to 188 atoms): 2,774 to 5,037 s each on 16 vCPUs (Intel Xeon).", "a search for a fragment's poses among spectators with the learned potential PET-MAD (188 atoms): 1,558 s on 16 vCPUs (AMD EPYC).", "rev-vdW-DF2 search for a saddle and its ends in our DFT code, with the learned potential PET-MAD choosing the steps (188 atoms): 5,787 s on 16 vCPUs (Intel Xeon).", "r²SCAN+rVV10 single point on a slab in our DFT code, with a search for lower electronic states, 2 runs (168 to 188 atoms): 834 to 1,013 s each on 16 vCPUs (AMD EPYC, Intel Xeon).", "optB88-vdW single point on a slab in our DFT code, with a search for lower electronic states, 2 runs (168 to 188 atoms): 304 to 732 s each on 16 vCPUs (AMD EPYC, Intel Xeon).", "RPBE single point on a slab in our DFT code, with a search for lower electronic states, 2 runs (168 to 188 atoms): 168 to 256 s each on 16 vCPUs (AMD EPYC).", "rev-vdW-DF2 single point on a slab in our DFT code, with a search for lower electronic states (168 atoms): 190 s on 16 vCPUs (Intel Xeon).", "rev-vdW-DF2 force constants of an adsorbate by finite differences in our DFT code, 4 runs (188 atoms): 1,480 to 2,252 s each on 16 vCPUs (AMD EPYC)."]}